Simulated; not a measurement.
{"formula": "C36H34N4O4", "space_group": "P-1", "property": "refractive index and optical absorption", "method": {"name": "r²SCAN+rVV10 by independent particles, moved to HSE06's gap, without excitons, local fields, phonons or spin–orbit coupling", "program": "dft", "known_error": "In our tests on three crystals of molecules or rare-gas atoms the refractive index was 6 to 9% too high, partly because their relaxed cells are denser than the measured ones."}, "notes": ["Local fields, which are strong in a molecule or a molecular ion, would lower the index most along its bonds, and can halve the birefringence, though they hardly changed a carbonate's.", "The onsets rest on HSE06's gap, which is too narrow in such crystals, and leave out excitons, which lower a real edge and so take back much of that error, or reverse it. In our two tests, that gap lay 0.3 and 0.4 eV above the measured edge of absorption.", "Coordinates of k are in the reciprocal axes of the conventional cell."], "caution": "The crystal's structure or ground state is in some doubt; see the notes after the results.", "structure": {"cell": {"a": 7.586, "b": 10.197, "c": 11.086, "alpha": 62.38, "beta": 87.94, "gamma": 68.61}, "sites": [["C", "2i", 0.0266, 0.4532, 0.1817], ["C", "2i", 0.0469, 0.0328, 0.1011], ["C", "2i", 0.0623, 0.2774, 0.2586], ["C", "2i", 0.078, 0.8451, 0.0204], ["C", "2i", 0.0878, 0.0724, 0.2059], ["C", "2i", 0.1297, 0.8723, 0.1234], ["C", "2i", 0.1743, 0.1384, 0.6214], ["C", "2i", 0.1853, 0.2306, 0.679], ["C", "2i", 0.3063, 0.9786, 0.6732], ["C", "2i", 0.3277, 0.1672, 0.7895], ["C", "2i", 0.3603, 0.5917, 0.2738], ["C", "2i", 0.3798, 0.4675, 0.4071], ["C", "2i", 0.4119, 0.7311, 0.6518], ["C", "2i", 0.43, 0.607, 0.7852], ["C", "2i", 0.4587, 0.5521, 0.1781], ["C", "2i", 0.4485, 0.9146, 0.7853], ["C", "2i", 0.4584, 0.0087, 0.8415], ["C", "2i", 0.4921, 0.3088, 0.444], ["H", "2i", 0.0493, 0.4915, 0.2548], ["H", "2i", 0.0392, 0.7478, 0.6703], ["H", "2i", 0.0611, 0.188, 0.5369], ["H", "2i", 0.1264, 0.475, 0.1087], ["H", "2i", 0.0803, 0.3534, 0.6371], ["H", "2i", 0.1194, 0.4732, 0.8748], ["H", "2i", 0.1342, 0.7242, 0.035], ["H", "2i", 0.2081, 0.2038, 0.316], ["H", "2i", 0.2463, 0.7769, 0.3212], ["H", "2i", 0.2316, 0.957, 0.5095], ["H", "2i", 0.305, 0.4961, 0.4825], ["H", "2i", 0.3373, 0.2403, 0.8333], ["H", "2i", 0.3509, 0.6355, 0.8593], ["H", "2i", 0.4276, 0.0424, 0.0738], ["H", "2i", 0.4519, 0.647, 0.0758], ["H", "2i", 0.4468, 0.208, 0.1732], ["H", "2i", 0.4965, 0.786, 0.4527], ["O", "2i", 0.0365, 0.2305, 0.1577], ["O", "2i", 0.1612, 0.9736, 0.3261], ["N", "2i", 0.2509, 0.7496, 0.2438], ["N", "2i", 0.2918, 0.8918, 0.6105]], "relaxed_in": "r²SCAN+rVV10", "starting_structure": "a measured one from the Crystallography Open Database"}, "values": {"refractive_index_at_long_wavelengths": 1.88, "electronic_permittivity": 3.53, "refractive_index_at_589_nm": 2.52, "refractive_index_at_589_nm_by_polarisation": {"at 18° from a": 1.65, "at 23° from c": 2.02, "at 27° from b": 3.51}, "birefringence_at_long_wavelengths": 0.518, "birefringence_at_589_nm": 1.863, "abbe_number": null, "onset_of_direct_absorption_at_1_per_μm_eV": 2.12, "onset_above_band_gap_eV": 0.07, "onset_of_direct_absorption_at_10_per_μm_eV": 2.14, "direct_absorption_at_589_nm_per_μm": 0, "efficiency_of_an_ideal_solar_cell_0.5_μm_thick_by_direct_absorption_percent": 10.5}, "ground_state": {"method": "r²SCAN+rVV10", "program": "dft", "energy_above_hull_meV_per_atom": 173, "magnetic_order": "none"}, "notes_on_the_results": {"notes": ["Every transition is moved up by 0.64 eV, which makes the least direct gap 2.12 eV, as in HSE06. The band gap in HSE06 is 2.05 eV, and without phonons nothing is absorbed between the two.", "The transition across r²SCAN+rVV10's least direct gap, at the zone-boundary point k = (0.5, 0.5, 0.5), is weak: its Kane energy 2|p|²/m is 0.16 eV, as a mean over polarisations. The first transition at that point whose mean Kane energy is 1 eV or more lies 1.15 eV higher. But absorption is strong just above that gap, so the transition across the least direct gap doesn't describe the edge.", "Some polarisation reaches 1 per μm at 2.12 eV, and each has done so by 2.67 eV. But they don't all reach it at once until 3.70 eV.", "Up to 9 eV, the mean ε₂, smoothed by 0.1 eV, has 5 peaks, of which the lowest in energy and the most prominent are 1.8 at 2.2 eV, 2.6 at 3.4 eV, 2.8 at 4.8 eV and 3.9 at 5.9 eV.", "The mean index doesn't rise from 656 nm to 486, where it is 2.06 and 1.90, so it has no Abbe number.", "Sunlight (AM1.5G) offers 13.6 mA/cm² above the band gap of 2.05 eV, of which a film 500 nm thick on a mirror, with no reflection at its front, absorbs 6.6 by direct transitions. With only the radiative loss of a perfect absorber with that gap, a film's efficiency would be 10.5%.", "The remaining notes are on the crystal's structure and ground state.", "Its volume ends 7% smaller than in the measured structure from which it began. The calculation leaves out thermal and zero-point expansion.", "In our tests on crystals of molecules, so narrow a gap in r²SCAN+rVV10 was typically 25 to 40% narrower than HSE06's, which may itself be too narrow."]}, "run_times": {"this_property": ["HSE06 single point with band energies (78 atoms, 18 k-points, bands at 7 k-points): 42 s on 32 vCPUs (Intel Xeon).", "r²SCAN+rVV10 single point with independent-particle optics (78 atoms, 36 k-points, 288 bands, k·p interpolation between the k-points): 2.3 min on 16 vCPUs (Intel Xeon).", "r²SCAN+rVV10 single point with independent-particle optics (78 atoms, 36 k-points, 1 k-point for the optics, 92 empty bands): 70 s on 16 vCPUs (Intel Xeon).", "Together these used 78 vCPU-minutes."]}}